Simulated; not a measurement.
{"formula": "VPt6Sb", "space_group": "P4/mmm", "property": "magnetic moments under pressure", "method": {"name": "r²SCAN, from cells of slightly less and more volume with the shape and atoms relaxed, at 0 K", "program": "dft", "known_error": "In our tests of r²SCAN on three strongly magnetic metals, the net moment's fall with pressure was within 12% of the measured one in two of them, but three times too small in YFe₂, and in 29 crystals whose d ln m/d ln V was 1 or more, another meta-GGA found no magnetic order in half, and typically differed by a factor of two in the rest."}, "notes": ["The values leave out spin–orbit coupling.", "The remaining notes are on the crystal's structure and ground state.", "r²SCAN can give a metal moments that are too large, or that the real one lacks, and can choose the wrong order."], "values": {"log_moment_slope_with_log_volume": 0.31, "hydrostatic_bulk_modulus_GPa": 220}, "structure": {"cell": {"a": 3.965, "c": 8.019}, "sites": [["V", "1a", 0, 0, 0], ["Pt", "1c", 0.5, 0.5, 0], ["Pt", "1d", 0.5, 0.5, 0.5], ["Pt", "4i", 0, 0.5, 0.2377], ["Sb", "1b", 0, 0, 0.5]], "relaxed_in": "r²SCAN", "starting_structure": "a calculated one from the Alexandria database"}, "ground_state": {"method": "r²SCAN", "program": "dft", "energy_above_hull_meV_per_atom": 72, "magnetic_order": "ferromagnetic"}, "notes_on_the_results": {"notes": ["With 2% less and more volume (steps of 0.02 in ln V), and the shape and atoms relaxed, in the same magnetic order, the pressure changes by +4.62 and −4.19 GPa, which is a bulk modulus of 220 GPa. Each 1% of volume changes a by 0.32% and c by 0.36%.", "The integral of the spin density's size, which is 0.30 μB per atom, changes by −0.51% when squeezed and by +0.72% when stretched, so d ln m/d ln V is 0.31. The net moment changes by −0.018 and +0.012 μB per formula unit."]}, "run_times": {"this_property": ["r²SCAN relaxation in a fixed cell, 5 runs (8 atoms, 726 k-points, spin-polarised): from 14 s to 45 s (both of those: 3 steps) on 16 vCPUs, summing to 2.1 min."]}}